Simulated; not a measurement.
{"formula": "In3Bi", "space_group": "I4/mmm", "property": "band gap", "method": {"name": "HSE06, without phonons or spin–orbit coupling, but for the values that name the coupling", "program": "dft", "known_error": "In our tests HSE06 closed several narrow gaps, of up to 0.3 eV, and an optical one of 0.75 eV. A zero can also be false where the real crystal has a lower symmetry."}, "structure": {"cell": {"a": 4.908, "c": 9.187}, "sites": [["In", "2a", 0, 0, 0], ["In", "4d", 0, 0.5, 0.25], ["Bi", "2b", 0, 0, 0.5]], "relaxed_in": "r²SCAN+rVV10", "starting_structure": "a calculated one from the Alexandria database"}, "values": {"band_gap_eV": 0.0, "band_gap_with_spin_orbit_eV": 0.0}, "ground_state": {"method": "r²SCAN+rVV10", "program": "dft", "energy_above_hull_meV_per_atom": 56, "band_gap_eV": 0.0, "band_gap_with_spin_orbit_eV": 0.0, "magnetic_order": "none"}, "notes_on_the_results": {"notes": ["When HSE06 is made self-consistent with spin–orbit coupling, there is still no gap."]}, "run_times": {"this_property": ["HSE06 single point with band energies (4 atoms, 147 k-points, bands at 6 k-points): 17 s on 16 vCPUs (AMD EPYC).", "r²SCAN+SOC single point with band energies (4 atoms, 245 k-points, with a search for the band edges over many further k-points): 8 s on 16 vCPUs (AMD EPYC).", "HSE06+SOC single point with band energies (4 atoms, 147 k-points, bands at 2 k-points): 72 s on 16 vCPUs (AMD EPYC).", "r²SCAN single point, 2 runs (4 atoms): 5 s (75 k-points) and 15 s (2,025 k-points) on 4 vCPUs (AMD EPYC).", "r²SCAN single point with band energies (4 atoms, 432 k-points, bands at 199 k-points): 15 s on 4 vCPUs (AMD EPYC).", "Together these used 28 vCPU-minutes."]}}